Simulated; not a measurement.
{"formula": "Sm2O3", "space_group": "C2/m", "property": "relaxed structure and ground state", "method": {"name": "BEEF-vdW", "program": "VASP 6.6.1", "in_general": "The crystal is relaxed with density functional theory in VASP, a plane-wave PAW code, using BEEF-vdW, a nonlocal van der Waals functional that was trained on molecules, solids and surfaces, with spin. DFT starts from a learned potential's guess (PET-MAD or PET-OMat) where that lies near the starting structure, and from the starting structure too where the guess goes far. A few collinear magnetic orders are tried wherever a moment survives, and the relaxation keeps the starting symmetry unless such an order lowers it. All this is at 0 K, for perfectly ordered crystals, without zero-point energy, spin–orbit coupling or a Hubbard U. VASP gives the energies, forces and stresses, and our own optimiser moves the atoms and the cell, with the stress corrected for the finite cutoff.", "caveats": ["Holding 4f in the core can leave false steps in formation energy against La and Lu, which keep it in the valence. We haven't measured them in BEEF-vdW. A frozen 4f shell overstates the lanthanides' contraction. In our r²SCAN tests against measured cells, insulators' volumes were typically 2% too large with Pr or Nd and 1 to 2% too small with Dy to Tm, against 0.5% too large with Y, La or Lu.", "Our PAW files hold the 4f electrons of Sm in the core, as those of a trivalent ion, so its 4f moments and levels are left out unless a method treats that shell by name."]}, "notes": ["Sm is calculated as trivalent, with its 4f electrons held in the core, so their moment and levels are left out.", "Holding 4f in the core can leave false steps in formation energy against La and Lu, which keep it in the valence. We haven't measured them in BEEF-vdW. A frozen 4f shell overstates the lanthanides' contraction. In our r²SCAN tests against measured cells, insulators' volumes were typically 2% too large with Pr or Nd and 1 to 2% too small with Dy to Tm, against 0.5% too large with Y, La or Lu."], "structure": {"cell": {"a": 14.458, "b": 3.638, "c": 8.951, "beta": 100.3}, "sites": [["Sm", "4i", 0.135, 0, 0.4889], ["Sm", "4i", 0.191, 0, 0.1374], ["Sm", "4i", 0.4674, 0, 0.1872], ["O", "2a", 0, 0, 0], ["O", "4i", 0.0281, 0, 0.6566], ["O", "4i", 0.2949, 0, 0.3762], ["O", "4i", 0.325, 0, 0.0291], ["O", "4i", 0.3717, 0, 0.717]], "relaxed_in": "BEEF-vdW", "starting_structure": "a measured one from the Crystallography Open Database", "before_relaxation": {"space_group": "C2/m", "cell": {"a": 14.197, "b": 3.627, "c": 8.856, "beta": 99.99}, "sites": [["Sm", "4i", 0.1346, 0, 0.49], ["Sm", "4i", 0.19, 0, 0.1378], ["Sm", "4i", 0.4663, 0, 0.1879], ["O", "2a", 0, 0, 0], ["O", "4i", 0.0259, 0, 0.6562], ["O", "4i", 0.2984, 0, 0.3738], ["O", "4i", 0.325, 0, 0.0265], ["O", "4i", 0.3711, 0, 0.7136]]}}, "values": {"volume_Å3_per_atom": 15.44, "density_g_per_cm3": 7.5, "formation_energy_eV_per_atom": -3.438, "band_gap_eV": 3.84, "least_direct_gap_eV": 3.98, "magnetic_order_without_4f_moments": "none"}, "measured": ["Measured at an unlisted temperature: a = 14.197 Å, b = 3.627 Å, c = 8.856 Å and β = 99.99° (Schleid and Meyer, Journal of the Less-Common Metals 149, 73, 1989; COD 1530724). The relaxed volume is 3.1% larger. In the measured cell, the relaxed fractional coordinates put every atom within 0.06 Å of its measured place."], "notes_on_the_results": {"notes": ["Relaxed Sm₂O₃: space group C2/m, 15 atoms in the primitive cell, 15.44 Å³ per atom, 7.50 g/cm³", "Neighbours: Sm1 has 7 O at 2.31 to 2.68 Å. Sm2 has 7 O (6 at 2.32 to 2.50 and 1 at 2.82 Å). Sm3 has 6 O at 2.28 to 2.57 Å [SmO₆ octahedron, uneven bonds, angles 81 to 108°; 1 more O at 3.25 Å]. O1 has 6 Sm (4 at 2.57 and 2 at 2.82 Å). O2 has 4 Sm (2 at 2.29, 1 at 2.34 and 1 at 2.48 Å). O3 has 4 Sm (2 at 2.31, 1 at 2.38 and 1 at 2.68 Å). O4 has 4 Sm (1 at 2.28, 1 at 2.32 and 2 at 2.34 Å). O5 has 5 Sm (1 at 2.33, 2 at 2.50 and 2 at 2.58 Å). The shortest Sm–Sm distance is 3.39 Å.", "Formation energy: −3.438 eV per atom, from rhombohedral Sm (space group R-3m) and O₂ molecules.", "Magnetism: no moments survive from a start with parallel spins. Sm's 4f moment is left out, since its 4f electrons are held in the core.", "Band gap (BEEF-vdW): 3.84 eV, indirect, from Γ to the zone-boundary point k = (1, 0, 0). The least direct gap is 3.98 eV, at a point near k = (0.82, 0, −0.13). Here k is in the reciprocal axes of the conventional cell."]}, "run_times": {"this_calculation": ["VASP, BEEF-vdW single point, 2 runs (15 atoms): 39 s (25 k-points, spin-polarised, light settings) and 2.0 min (108 k-points) on 32 vCPUs.", "The learned potential PET-OMat, finite-difference Hessian to precondition DFT's relaxation (15 atoms): 10 s on 4 vCPUs (Intel Xeon).", "VASP, BEEF-vdW relaxation (15 atoms, 25 k-points, 3 steps): 1.7 min on 32 vCPUs (Intel Xeon).", "VASP, BEEF-vdW single point with band energies (15 atoms, 60 k-points, bands at 111 k-points): 1.7 min on 32 vCPUs (Intel Xeon).", "Together these used 3.3 vCPU-hours."]}}